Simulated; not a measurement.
{"formula": "Na3AcBi2S6", "space_group": "C2/m", "property": "spin–orbit splittings at the band edges", "method": {"name": "r²SCAN with spin–orbit coupling", "program": "dft", "known_error": "In our tests on 11 semiconductors with no atom heavier than tellurium, r²SCAN's split-off energies were typically 5% under the measured ones (in Carrier and Wei, arXiv:cond-mat/0403409), while its gaps are usually too narrow, and its spin splittings have had only one test against measurement (Sakano et al., arXiv:1205.3005)."}, "notes": ["The bands, and so the gap, were made self-consistent with spin–orbit coupling, with no atom moved.", "The crystal has an inversion, which with time reversal keeps every level twofold, so no band's spins are split.", "Coordinates of k are in the reciprocal axes of the conventional cell.", "The remaining notes are on the crystal's structure and ground state.", "Without spin–orbit coupling, the gap in r²SCAN+rVV10 of a compound of Pb, Bi or Po can be far wider than the real one, as it is in PbTe and Bi₂Te₃.", "With spin–orbit coupling a gap in r²SCAN+rVV10 is usually too narrow, so it needn't be nearer the real one than the gap without."], "values": {"r²SCAN_gap_without_the_coupling_eV": 2.72, "r²SCAN_gap_with_the_coupling_eV": 1.98, "valence_top_at": "near k = (0.35, 0.36, 0.24)", "conduction_bottom_at": "zone-boundary point k = (0, 0, 0.5)", "valence_spin_splitting_meV": 0, "valence_spin_splitting_coefficient_α_eV_Å": 0, "conduction_spin_splitting_meV": 0, "conduction_spin_splitting_coefficient_α_eV_Å": 0}, "structure": {"cell": {"a": 7.15, "b": 12.396, "c": 7.082, "beta": 109.65}, "sites": [["Na", "2a", 0, 0, 0], ["Na", "4g", 0, 0.3309, 0], ["Bi", "4h", 0, 0.1669, 0.5], ["Ac", "2d", 0, 0.5, 0.5], ["S", "4i", 0.2352, 0, 0.7451], ["S", "8j", 0.2465, 0.1736, 0.2585]], "relaxed_in": "r²SCAN+rVV10", "starting_structure": "a calculated one from the Alexandria database"}, "ground_state": {"method": "r²SCAN+rVV10", "program": "dft", "energy_above_hull_meV_per_atom": 0, "magnetic_order": "none"}, "notes_on_the_results": {"notes": ["Without the coupling, neither edge is a threefold level that lies clear of the other bands, so no split-off energy is given."]}, "run_times": {"this_property": ["r²SCAN single point, 2 runs (12 atoms): 17 s (36 k-points) and 22 s (135 k-points) on 4 vCPUs.", "r²SCAN single point with band energies (12 atoms, 36 k-points, bands at 80 k-points): 12 s on 16 vCPUs (AMD EPYC).", "r²SCAN single point with band energies, 2 runs (12 atoms, 36 k-points): 22 s (bands at 51 k-points) and 23 s (bands at 15 k-points) on 4 vCPUs.", "r²SCAN+SOC single point with band energies (12 atoms, 36 k-points, with a search for the band edges over many further k-points): 7.1 min on 16 vCPUs (Intel Xeon).", "Together these used 2.0 vCPU-hours."]}}